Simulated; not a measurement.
{"formula": "BiPt2O4", "space_group": "I4_1/a", "property": "electric field gradients and quadrupole couplings", "method": {"name": "r²SCAN", "program": "dft", "known_error": "In our tests on 74 crystals, 83 quadrupole couplings of various elements lay typically 10% from the measured ones, and within 25% four times in five, though small ones can be far off."}, "notes": ["The gradients are for atoms at rest. Vzz is the tensor's principal value of largest size. A coupling is the size of eQVzz/h, for the isotope's tabulated quadrupole moment Q (Stone, IAEA, INDC(NDS)-0833, 2021, and for Bi arXiv:2503.19488). The gradients are calculated with harder PAW data than usual, which can change the gradients at elements other than Bi by about a tenth.", "Spin–orbit coupling is left out, which can move the gradients at and beside Bi and Pt. In our tests it moved some heavy elements' by next to nothing, and Bi's in Bi₂Se₃ by over half."], "caution": "Some of these results are doubtful; see the notes after them.", "structure": {"origin_choice": 2, "cell": {"a": 5.921, "c": 10.177}, "sites": [["Bi", "4a", 0, 0.25, 0.125], ["Pt", "8d", 0, 0, 0.5], ["O", "16f", 0.1585, 0.0493, 0.3264]], "relaxed_in": "r²SCAN", "starting_structure": "a calculated one, made by putting other elements into a structure from the Materials Project or the Crystallography Open Database and relaxing it with the learned potential PET-OMat"}, "values": {"sites": {"Bi": {"Vzz_1e21_V_per_m2": 21.5, "asymmetry": 0.0, "Vzz_axis": "along c", "isotope": "209Bi", "quadrupole_coupling_size_MHz": 220, "highest_NQR_line_MHz": 36.6}, "Pt": {"Vzz_1e21_V_per_m2": null}, "O": {"Vzz_1e21_V_per_m2": -6.75, "asymmetry": 0.76, "isotope": "17O", "quadrupole_coupling_size_MHz": 4.18, "highest_NQR_line_MHz": 1.15}}}, "ground_state": {"method": "r²SCAN", "program": "dft", "energy_above_hull_meV_per_atom": 0, "magnetic_order": "none"}, "notes_on_the_results": {"notes": ["In 10²¹ V/m², Vzz comes out as +21.7 (asymmetry 0.68) at Pt. That isn't given as a value, since it's what is left of large parts that cancel, on which our codes have disagreed.", "By Löwdin's projections, Bi's p orbital along the axis of Vzz holds 0.50 electrons, and the two across it 0.54 each on average. These counts move charge from anions to cations, so they compare only between sites with like neighbours, and to about 0.03 electron. In our tests an imbalance of under 0.2 electron followed the gradient poorly.", "At O, a coarser mesh of k-points may change the gradient by up to a quarter, or by 0.04 × 10²¹ V/m² where it is small.", "The remaining notes are on the crystal's structure and ground state.", "Learned potentials relaxed some other structures of this formula and put them higher, and DFT didn't calculate them, so one may still be lower."]}, "run_times": {"this_property": ["r²SCAN single point with electric field gradients, 2 runs (14 atoms, 800 eV cutoff): 15 s (576 k-points) and 23 s (1,024 k-points) on 16 vCPUs (AMD EPYC).", "r²SCAN single point (14 atoms, 576 k-points): 7 s on 16 vCPUs (AMD EPYC).", "Together these used 12 vCPU-minutes."]}}